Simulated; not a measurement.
{"formula": "LiAlH4", "space_group": "P2_1/c", "property": "Seebeck coefficient against doping and temperature", "of": {"carriers": "holes"}, "method": {"name": "Boltzmann equation at a constant relaxation time, on r²SCAN's bands with spin–orbit coupling", "program": "The DFT code and BoltzTraP2 26.3.1", "known_error": "In our only tests with gaps over 1 eV in r²SCAN, on three oxides and TiCoSb, whose gaps reach 2.2 eV, it fell short of all 14 measured coefficients, typically by a third."}, "notes": ["BoltzTraP2 interpolated the bands from 460 k-points that symmetry leaves distinct, and misses further points near the edges by about 2 meV.", "Each mass is that of one parabolic band with as many holes and the same conductivity or Seebeck coefficient.", "The values without an axis are for grains of all orientations side by side. In so low a symmetry the axes are the conductivity's principal ones, which are found anew at each doping and temperature.", "While one sign of carrier conducts, the coefficient depends on how the relaxation time changes with energy, and not on its length. The second set of values has scattering in proportion to the density of states, which in doped crystals missed measurements by more, nearly always falling short, and sometimes had the wrong sign.", "The highest power factor is sought among the dopings of 10¹⁷ to 10²¹ per cm³ that give the coefficient the carriers' own sign, and leave the Fermi level within 0.5 eV of the gap.", "Doping only moves the Fermi level in the static crystal's bands, which is crude at 10²¹ per cm³. Phonon drag and polarons are left out, and whether the crystal can be so doped or so heated isn't calculated.", "The remaining notes are on the crystal's structure and ground state.", "A real form can lie above another if it is made at high pressure or temperature. DFT can also misrank two forms, as r²SCAN puts rutile above anatase, and hcp Co above bcc.", "The gap in r²SCAN is typically 20 to 30% too narrow, by our tests."], "caution": "The crystal's structure or ground state is in some doubt; see the notes after the results.", "values": {"net_doping_per_cm3": [1e+18, 1e+19, 1e+20, 1e+21], "seebeck_coefficient_microvolt_per_K": {"300 K": [573, 376, 188, 52], "600 K": [660, 462, 267, 94], "900 K": [708, 510, 313, 130]}, "seebeck_coefficient_with_scattering_by_density_of_states_microvolt_per_K": {"300 K": [521, 325, 144, 30], "600 K": [610, 412, 219, 57], "900 K": [657, 459, 263, 81]}, "seebeck_coefficient_by_axis_microvolt_per_K": {"best conducting": {"300 K": [572, 375, 187, 53], "600 K": [660, 462, 267, 98], "900 K": [710, 512, 315, 133]}, "second": {"300 K": [575, 378, 190, 57], "600 K": [665, 467, 272, 96], "900 K": [710, 512, 315, 128]}, "third": {"300 K": [571, 373, 184, 31], "600 K": [646, 448, 251, 73], "900 K": [693, 495, 298, 122]}}, "conductivity_over_relaxation_time_1e18_per_ohm_m_s": {"300 K": [0.026, 0.26, 2.6, 23], "600 K": [0.024, 0.24, 2.4, 21], "900 K": [0.022, 0.22, 2.1, 19]}, "conductivity_over_relaxation_time_by_axis_1e18_per_ohm_m_s": {"best conducting": {"300 K": [0.039, 0.39, 3.8, 33], "600 K": [0.036, 0.36, 3.5, 31], "900 K": [0.032, 0.32, 3.2, 28]}, "second": {"300 K": [0.027, 0.27, 2.7, 26], "600 K": [0.026, 0.26, 2.6, 24], "900 K": [0.024, 0.24, 2.4, 21]}, "third": {"300 K": [0.012, 0.12, 1.2, 8.7], "600 K": [0.011, 0.11, 1.0, 7.6], "900 K": [0.0089, 0.089, 0.87, 6.8]}}, "fermi_level_below_the_valence_band_top_eV": {"300 K": [-0.11, -0.05, 0.02, 0.18], "600 K": [-0.27, -0.15, -0.02, 0.17], "900 K": [-0.46, -0.28, -0.09, 0.14]}, "conductivity_mass_in_electron_masses": {"300 K": [1.1, 1.1, 1.1, 1.3], "600 K": [1.2, 1.2, 1.2, 1.4], "900 K": [1.3, 1.3, 1.3, 1.5]}, "seebeck_mass_in_electron_masses": {"300 K": [1.9, 1.9, 1.9, 1.7], "600 K": [1.8, 1.8, 1.8, 1.7], "900 K": [1.8, 1.8, 1.7, 1.7]}, "highest_power_factor_over_relaxation_time_1e10_W_per_m_K2_s": {"300 K": 9.7, "600 K": 23, "900 K": 33}, "doping_at_that_power_factor_per_cm3": {"300 K": 2e+20, "600 K": 4e+20, "900 K": 6e+20}, "seebeck_coefficient_at_that_power_factor_microvolt_per_K": {"300 K": 138, "600 K": 158, "900 K": 169}, "gap_of_these_bands_eV": 5.14}, "structure": {"cell": {"a": 4.81, "b": 7.787, "c": 7.768, "beta": 112.1}, "sites": [["Li", "4e", 0.0745, 0.0357, 0.3263], ["Al", "4e", 0.3586, 0.7017, 0.5684], ["H", "4e", 0.1424, 0.6287, 0.0222], ["H", "4e", 0.2571, 0.5817, 0.3857], ["H", "4e", 0.2982, 0.2365, 0.373], ["H", "4e", 0.3217, 0.599, 0.7391]], "relaxed_in": "r²SCAN", "starting_structure": "a measured one, of the deuterated compound, from the Crystallography Open Database"}, "ground_state": {"method": "r²SCAN", "program": "dft", "energy_above_hull_meV_per_atom": 28, "magnetic_order": "none"}, "notes_on_the_results": {"notes": ["The bands have a gap of 5.14 eV, against a gap of 5.14 eV without spin–orbit coupling.", "Within 0.3 eV of their top, the valence bands have maxima at a point near k = (0.21, 0, −0.08) (2 valleys). Here k is in the reciprocal axes of the conventional cell. Valleys with a barrier of under 15 meV between them count as one.", "The remaining notes are on the crystal's structure and ground state.", "The crystal lies 28 meV per atom above another structure of this formula, one from our own calculations in space group P2_1/c too but with its atoms arranged differently."]}, "run_times": {"this_property": ["r²SCAN+SOC single point with band energies, 4 runs (24 atoms, 45 k-points): from 7 s (bands at 16 k-points) to 24 s (bands at 239 k-points) on 16 vCPUs, summing to 69 s.", "BoltzTraP2, band interpolation and Boltzmann transport (24 atoms, 12 bands, 460 irreducible k-points): 16 s on 4 vCPUs (AMD EPYC).", "BoltzTraP2, band interpolation and search for valleys (24 atoms, 12 bands, 460 irreducible k-points): 12 s on 4 vCPUs (AMD EPYC).", "Together these used 20 vCPU-minutes."]}}